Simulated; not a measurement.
{"formula": "La2CSe", "space_group": "R-3m", "property": "optical response and colour of a metal", "method": {"name": "r²SCAN", "program": "dft", "known_error": "In our tests on 21 metals, its reflectance near 633 nm missed the measured one by 4 percentage points in the median, but by 19 to 28 in copper, TiN and AuAl₂, and in an earlier test by 38 in VN."}, "notes": ["The spectrum is that of independent particles, without local fields or spin–orbit coupling. The free electrons' damping isn't calculated, but taken as 0.1 eV. The transitions between bands are smeared by 0.1 eV, and their lifetimes, which would smooth peaks and dips, are left out.", "A reflectance is a flat surface's at normal incidence, and the colour is that of its mirror reflection in daylight. They and ε are means over polarisations. The film is free-standing and has that mean ε, and the sunlight is AM1.5G. The sphere is far smaller than the wavelength, and a value for a range is a mean over photon energy. The dip is the lowest clear local minimum from 390 to 750 nm, and its place is only rough.", "r²SCAN misplaces the f levels of La, so the transitions from or to them are unreliable."], "caution": "Some of these results are doubtful; see the notes after them.", "values": {"unscreened_plasma_energy_of_free_electrons_eV": null, "polarisation_of_plasmon_and_onset": "none, as they are those of the mean ε", "lowest_plasmon_eV": null, "interband_onset_eV": null, "reflectance_percent": {"450 nm": 28, "550 nm": 24, "633 nm": 28, "650 nm": 29}, "permittivity_at_633_nm": {"ε1": 6.3, "ε2": 6.2}, "dip_in_reflectance": {"wavelength_nm": 520, "reflectance_percent": 23}, "interband_ε2": {"0.5 eV": 7.9, "0.75 eV": 7.9, "1 eV": 7.5, "1.25 eV": 7.2, "1.5 eV": 7.2, "2 eV": 6.0, "3 eV": 4.8, "5 eV": 7.7}, "colour_CIELAB": {"L*": 57, "a*": 7, "b*": -4, "C*": 8}, "sunlight_absorbed_by_an_opaque_piece_percent": 70, "daylight_through_a_10_nm_film_percent": 60, "width_of_hyperbolic_range_eV": 0.0, "absorption_of_a_small_sphere_in_water_um2_per_um3": {"400 to 700 nm": 9.0, "700 to 1350 nm": 5.2}, "mean_interband_ε2_from_800_to_2500_nm": 7.5}, "structure": {"cell": {"a": 4.043, "c": 21.095}, "sites": [["La", "6c", 0, 0, 0.2642], ["C", "3a", 0, 0, 0], ["Se", "3b", 0, 0, 0.5]], "relaxed_in": "r²SCAN", "starting_structure": "a calculated one from the Alexandria database"}, "ground_state": {"method": "r²SCAN", "program": "dft", "energy_above_hull_meV_per_atom": 57, "magnetic_order": "none"}, "notes_on_the_results": {"notes": ["In this method it is a semimetal, whose few free carriers depend on how the Fermi level is smeared. Their plasma energy comes out about 0.3 eV (0.3 across c and 0.2 along c), which is too rough to count as a value, and the plasmon gets none either.", "Up to 8 eV, the mean ε₂ of the transitions between bands has local peaks of 8.7 at 3.6 eV, 10 at 4.7 eV, 9.2 at 5.3 eV and 10 at 6.5 eV. It is already over 1 at 0.3 eV, the lowest energy that is looked at, so no onset is given.", "Between 0.5 and 5 eV, a small sphere of it in water absorbs with its most prominent peak at 3.84 eV, where its cross-section for each volume is 26 μm² per μm³ and ε is 3.6 + 7.2i for the polarisation that absorbs most. By 5 eV that cross-section has risen further, to 33. The sphere's plasmon needs ε₁ near −3.5 and a small ε₂.", "From 6.29 eV to 6.58 eV, ε₁ is negative for one polarisation and positive for another, and that is the widest of several such stretches. But to count as hyperbolic it has to be larger in size than ε₂ in both, and no such range is 0.05 eV wide. Within that stretch it comes nearest at 6.50 eV, where ε is 2.1 + 11i across c and −1.6 + 8.8i along c.", "The remaining notes are on the crystal's structure and ground state.", "The ground state's bands, in r²SCAN, touch or overlap only slightly, and that functional can close a real gap."]}, "run_times": {"this_property": ["r²SCAN single point with independent-particle optics (4 atoms, 578 k-points, 289-point k-mesh for the optics, 74 bands, k·p interpolation between the k-points): 27 s on 4 vCPUs (AMD EPYC)."]}}